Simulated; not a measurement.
{"formula": "Ba3In2Sb4", "space_group": "C2/m", "property": "relaxed structure and formation energy", "method": {"name": "r²SCAN+rVV10", "program": "dft"}, "notes": ["A learned potential took the relaxation's first steps, and DFT finished it. No distortion of lower symmetry was looked for, except any that an order of spins or orbitals brings, so the crystal may be unstable against one.", "The values with spin–orbit coupling rest on a further run, with no atom moved. All the others leave it out.", "The hull is built from a list of measured and predicted phases of these elements, in the same method. Most of those were relaxed by a learned potential and then loosely by DFT, which in a few left the potential's cell as it was.", "The states at the Fermi level are averaged over about 0.1 eV.", "A label such as Ba1 counts that element's sites, in the structure's order.", "The formation energy is relative to bcc Ba, fcc In and rhombohedral Sb."], "values": {"formation_energy_eV_per_atom": -0.908, "energy_above_hull_meV_per_atom": 36, "cohesive_energy_eV_per_atom": 3.48, "band_gap_eV": 0.0, "states_at_fermi_level_per_eV_per_atom": 0.11, "unenhanced_sommerfeld_coefficient_mJ_per_K2_per_mol_of_atoms": 0.26, "density_g_per_cm3": 5.73, "volume_Å3_per_atom": 36.33, "magnetic_order": "none", "formation_energy_with_spin_orbit_eV_per_atom": -0.912, "band_gap_with_spin_orbit_eV": 0.0, "states_at_fermi_level_with_spin_orbit_per_eV_per_atom": 0.12, "dimensions_of_bonding": 3, "is_polar": false, "nearest_neighbours_Å": {"In–Sb": 2.78, "Ba–Sb": 3.42}, "neighbours": {"Ba1": "6 Sb (4 at 3.45 and 2 at 3.74 Å) and 4 In at 3.93 Å", "Ba2": "7 Sb at 3.42 to 3.93 Å, 2 In at 4.17 Å and 1 Ba at 4.18 Å", "In": "4 Sb (1 at 2.78, 2 at 2.96 and 1 at 2.98 Å), 2 In at 3.69 Å and 2 Ba at 3.93 Å", "Sb1": "3 In (2 at 2.96 and 1 at 2.98 Å) and 5 Ba (1 at 3.74, 2 at 3.77 and 2 at 3.93 Å)", "Sb2": "1 In at 2.78 Å and 5 Ba (2 at 3.42, 1 at 3.44 and 2 at 3.45 Å)"}, "lowest_mixture_of_other_formulas": [{"formula": "Ba5In4Sb6", "space_group": "Pmmn", "share_of_atoms": 0.833, "formation_energy_eV_per_atom": -0.953, "structure_is_from": "the Materials Project"}, {"formula": "BaSb2", "space_group": "P2_1/m", "share_of_atoms": 0.167, "formation_energy_eV_per_atom": -0.903, "structure_is_from": "the Materials Project"}], "energy_above_that_mixture_meV_per_atom": 36}, "structure": {"cell": {"a": 15.607, "b": 4.701, "c": 10.699, "beta": 123.57}, "sites": [["Ba", "2a", 0, 0, 0], ["Ba", "4i", 0.3747, 0, 0.2767], ["In", "4i", 0.3186, 0, 0.6589], ["Sb", "4i", 0.0975, 0, 0.4078], ["Sb", "4i", 0.3134, 0, 0.9144]], "relaxed_in": "r²SCAN+rVV10", "before_relaxation": {"source": "a calculated one from the Alexandria database", "space_group": "C2/m", "cell": {"a": 15.69, "b": 4.776, "c": 10.84, "beta": 123.35}, "sites": [["Ba", "2a", 0, 0, 0], ["Ba", "4i", 0.3751, 0, 0.2759], ["In", "4i", 0.319, 0, 0.658], ["Sb", "4i", 0.0966, 0, 0.4081], ["Sb", "4i", 0.3123, 0, 0.9143]]}}, "notes_on_the_results": {"notes": ["Another structure of this formula, one from Alexandria in space group Pnnm, lies 25 meV per atom below the crystal. That structure has a formation energy of −0.934 eV per atom and 37.7 Å³ per atom, and is listed with 18 atoms in its primitive cell. On its own mesh of k-points, that structure's gap is 0.3 eV in r²SCAN+rVV10 (a full calculation, which looks between those k-points, may find it up to 1 eV narrower, or closed).", "No moments survive from a start with parallel spins.", "It has no gap, as the valence and conduction bands overlap, by at least 0.24 eV.", "With spin–orbit coupling it has no gap, as the valence and conduction bands overlap by at least 0.21 eV. Without it there is none, as they overlap by at least 0.24 eV. The two overlaps come from different k-points, so a change in them needn't all be the coupling's."], "on_the_method": {"known_error": "On compounds with a large volume per atom in our tests, it missed measured formation enthalpies by 0.06 eV per atom and volumes by 1.7% on average. Its competing phases and elements may have used any of our builds. Put on one zero, their energies agreed within 0.13 meV per atom in nine of ten, but about one magnetic run in fifty ended in another state."}}, "run_times": {"relaxation_and_ground_state": ["The learned potential PET-MAD, first guess at the structure, which DFT may not use (9 atoms): 13 s on 4 vCPUs (AMD EPYC).", "r²SCAN+rVV10 single point, 2 runs (9 atoms): 22 s (108 k-points, light settings) and 24 s (36 k-points, spin-polarised) on 4 vCPUs (Intel Xeon).", "r²SCAN+rVV10 single point (9 atoms, 108 k-points, spin-polarised, light settings): 12 s on 16 vCPUs (Intel Xeon).", "r²SCAN+rVV10 relaxation, 2 runs (9 atoms): 25 s (135 k-points, 8 steps) and 30 s (288 k-points, 4 steps) on 16 vCPUs.", "r²SCAN+rVV10 single point with band energies, 3 runs (9 atoms, 144 k-points): from 5 s (bands at 33 k-points) to 21 s (bands at 218 k-points) on 16 vCPUs, summing to 37 s.", "r²SCAN+rVV10 single point with density of states (9 atoms, 72 k-points, 576-point k-mesh for the density of states): 13 s on 16 vCPUs (Intel Xeon).", "r²SCAN+rVV10+SOC single point with density of states (9 atoms, 72 k-points, 576-point k-mesh for the density of states): 44 s on 16 vCPUs (Intel Xeon).", "r²SCAN+rVV10+SOC single point with band energies (9 atoms, 72 k-points, bands at 13 k-points): 25 s on 16 vCPUs (Intel Xeon).", "Together these used 54 vCPU-minutes."]}}